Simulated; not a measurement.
{"formula": "Hf3Sb", "space_group": "I-4", "property": "core-level shift in X-ray photoemission", "of": {"line": "Sb 3d", "reference": "antimony, in space group 166"}, "method": {"name": "r²SCAN without spin–orbit coupling, with a core electron lifted to the Fermi level on one atom in a supercell of 48 atoms, and the valence electrons relaxed (ΔSCF). Our own script subtracts the reference crystal's result", "program": "VASP 6.6.1", "known_error": "In our tests on 43 lines of metals it missed the measured shifts by 0.3 eV on average, and Pd's and Pt's in intermetallics were about 0.6 too high."}, "notes": ["A positive shift is a higher binding energy than the reference's. The initial-state part is from the level's depth in the ground state, and the screening part is positive where the hole is screened less well than in the reference. Satellites, vibrations and surfaces are left out.", "The level's depth is from the crystal's own cell, and the screening part from two runs of the supercell with the same settings, with the hole and without. There the hole's atom is a species of its own, and the others may have softer PAW files.", "The reference was calculated at its measured structure."], "caution": "The crystal's structure or ground state is in some doubt; see the notes after the results.", "structure": {"cell": {"a": 11.203, "c": 5.664}, "sites": [["Hf", "8g", 0.0241, 0.1454, 0.2245], ["Hf", "8g", 0.0821, 0.6059, 0.0459], ["Hf", "8g", 0.1854, 0.7152, 0.4886], ["Sb", "8g", 0.034, 0.2093, 0.7229]], "relaxed_in": "r²SCAN", "starting_structure": "a calculated one from the Materials Project"}, "values": {"binding_energy_from_the_fermi_level_eV": 527.88, "binding_energy_shift_eV": -0.32, "initial_state_part_eV": -0.58, "screening_part_eV": 0.26, "counted_from": "the Fermi level", "reference_counted_from": "the Fermi level"}, "ground_state": {"method": "r²SCAN", "program": "our DFT code", "energy_above_hull_meV_per_atom": 0, "magnetic_order": "none"}, "notes_on_the_results": {"notes": ["The remaining notes are on the crystal's structure and ground state.", "Learned potentials relaxed some other structures of this formula and put them higher, and DFT didn't calculate them, so one may still be lower."]}, "run_times": {"this_property": ["VASP, r²SCAN ground state with its core levels, 2 runs: 48 s (2 atoms, 3,584 k-points) and 9.4 min (16 atoms, 320 k-points) on 16 vCPUs (AMD EPYC).", "VASP, r²SCAN ΔSCF core-level binding energy from a ground state and a core-hole run, 2 runs (3×3×3 k-mesh): 2.2 min (32 atoms) and 20 min (48 atoms) on 16 vCPUs (AMD EPYC).", "Together these used 8.6 vCPU-hours.", "Its runs, timed or not, include those on its reference."]}}